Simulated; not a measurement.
{"material": "amorphous Al₆₈Ti₂₅Hf₇ oxide", "family": "optical oxide films and glasses", "design": {"base": "Al", "second": "Ti", "second_percent": 25, "third": "Hf", "third_percent": 7, "fourth": null, "fourth_percent": 0}, "nominal_atomic_percent": {"Al": 25.56, "Hf": 2.63, "O": 62.41, "Ti": 9.4}, "method": "One cell of this glass, which learned potentials quenched from the melt and DFT then relaxed. One cell's values scatter about the glass's. Springs kept the hot anions from pairing. So fast a quench leaves more disorder than a real glass has, and the composition may really crystallise or unmix. VASP then calculated the cells in r²SCAN+rVV10 at one k-point, without spin. A cell counts as relaxed if no force is over 0.15 eV/Å. A learned potential proposes how the ions follow a strain or a field, and directions in which it slides are pinned. That can leave one cell's modulus a fifth too high. The moduli are Voigt's averages, an upper bound. Neighbours are counted within 1.32 times the cation's usual distance to its three nearest anions, and their means are over the cations. The mean bond length averages each kind of bond's median. The formation energy is from the elements' crystals and molecules, whose runs had their own cutoff and k-meshes, with no correction. The electrons' responses are plain r²SCAN's. The spectrum is of independent electrons on a finer mesh, with the empty bands raised by HSE06's shift. Tauc's line is fitted where α is 30,000 to 200,000 per cm, and no gap is given where it ends well below the cells' lowest transitions. The index is at 633 nm, from ε∞ in a finite field, with that spectrum's dispersion.", "check_against_measurements": {"summary": "Against measurements on dense films and bulk glasses of oxides and oxynitrides, this method's mean error, and its root-mean-square error in a change, were: density 1% low and 5% (45 cases); Young's modulus 18% low and 21% (29 cases); index 1% high and 3% (34 cases); dielectric constant κ 3% low and 37% (76 cases); Tauc gap 13% low and 23% (31 cases, and 1 with no value). Over amorphous materials of all sorts, they were 1% high and 2% for 50 bond lengths, and 1% high and 13% for 53 coordination numbers. No formation energy or thermal conductivity was compared.", "properties": {"density": {"bar": "met", "least_change_taken_as_resolved": "12%"}, "Young's modulus": {"bar": "missed, with an error in a change of 21% (23% among films), against a bar of 11% and 64% for predicting no change", "least_change_taken_as_resolved": "26%"}, "refractive index": {"bar": "missed, with an error in a change of 4.1% among films, against a bar of 3.5% and 19% for predicting no change", "least_change_taken_as_resolved": "7%"}, "dielectric constant κ": {"bar": "missed, with an error in a change of 37% (45% among films), against a bar of 15% and 90% for predicting no change", "least_change_taken_as_resolved": "57%"}, "Tauc gap": {"bar": "missed, with an error in a change of 23%, against a bar of 9% and 39% for predicting no change", "least_change_taken_as_resolved": "26%"}, "mean bond length": {"bar": "missed, with an error in a change of 2.7% among films, against a bar of 2% and 22% for predicting no change", "least_change_taken_as_resolved": "4%"}, "mean coordination number": {"bar": "missed, with an error in a change of 13% (15% among films), against a bar of 10% and 69% for predicting no change", "least_change_taken_as_resolved": "17%"}}}, "atoms_in_the_cell": {"Al": 26, "Hf": 3, "O": 65, "Ti": 10}, "density_g_per_cm3": 3.841, "youngs_modulus_gpa": 137.708, "mean_coordination": 4.949, "mean_bond_length_angstrom": 1.87, "formation_energy_ev_per_atom": -3.278, "static_dielectric_constant": 12.463, "refractive_index": 1.889, "tauc_gap_ev": 4.125, "bulk_modulus_gpa": 110.65, "shear_modulus_gpa": 53.269, "electronic_dielectric_constant": 3.45, "hse06_gap_between_levels_at_gamma_ev": 4.101, "failures": [], "structure_from_the_learned_potential": {"cubic_cell_side_angstrom": 10.598, "positions_angstrom": {"Al": [[4.944, 3.44, 4.811], [3.564, 4.021, 10.143], [1.433, 4.919, 6.913], [1.318, 8.902, 0.147], [8.383, 9.665, 7.173], [8.784, 0.985, 9.174], [9.411, 0.438, 4.508], [6.088, 3.149, 9.053], [4.962, 10.452, 2.101], [1.336, 5.97, 9.544], [7.429, 1.836, 0.823], [6.389, 9.33, 5.143], [6.59, 9.335, 0.569], [8.361, 4.375, 2.54], [10.058, 8.262, 5.143], [1.219, 2.584, 9.137], [8.679, 8.348, 10.014], [3.731, 2.439, 7.491], [6.893, 6.029, 9.076], [5.733, 8.548, 8.205], [9.451, 6.741, 7.514], [6.56, 1.453, 6.657], [10.173, 2.381, 7.016], [0.977, 3.925, 1.268], [1.509, 5.976, 3.984], [10.399, 6.66, 1.339]], "Hf": [[1.446, 9.023, 3.162], [0.078, 3.266, 3.992], [5.577, 4.816, 1.453]], "O": [[4.021, 5.668, 0.154], [7.448, 2.17, 9.671], [6.702, 5.802, 0.168], [1.968, 4.328, 9.341], [6.434, 0.397, 1.191], [3.202, 6.447, 4.333], [10.317, 1.66, 8.592], [0.613, 10.123, 1.598], [9.64, 8.385, 6.819], [7.957, 8.452, 1.229], [6.876, 8.779, 6.908], [8.448, 6.022, 6.297], [4.997, 8.928, 1.096], [2.578, 8.651, 1.507], [8.77, 4.075, 4.269], [2.901, 6.056, 6.988], [6.478, 7.927, 3.963], [3.164, 0.884, 6.668], [4.587, 3.856, 3.106], [10.59, 9.755, 4.363], [8.938, 5.954, 1.9], [2.785, 3.525, 1.084], [9.339, 1.298, 3.022], [0.692, 2.415, 0.269], [0.863, 7.121, 2.657], [2.843, 9.475, 4.489], [9.058, 7.59, 3.905], [6.816, 8.692, 9.608], [0.412, 6.018, 7.978], [5.331, 10.161, 3.759], [4.256, 4.076, 8.472], [7.202, 3.31, 1.744], [8.07, 0.86, 7.398], [1.635, 10.093, 9.552], [9.94, 3.518, 2.062], [3.83, 3.677, 6.185], [5.603, 5.248, 5.442], [0.514, 5.407, 0.402], [3.926, 1.898, 4.338], [2.82, 1.823, 8.921], [10.327, 7.981, 0.138], [1.075, 7.502, 5.053], [6.507, 2.799, 5.483], [8.493, 6.861, 8.976], [8.99, 0.951, 0.447], [6.815, 5.583, 3.034], [8.13, 10.08, 5.221], [1.359, 1.959, 2.955], [5.201, 3.335, 0.01], [4.606, 6.631, 2.297], [10.256, 1.715, 5.417], [2.404, 8.952, 7.146], [2.236, 7.39, 10.08], [5.589, 0.123, 6.04], [0.816, 4.842, 5.26], [4.704, 7.934, 5.657], [5.451, 6.783, 8.238], [5.442, 1.982, 7.894], [1.416, 4.538, 2.945], [4.44, 9.59, 8.735], [1.101, 3.236, 7.327], [8.957, 9.777, 8.959], [8.853, 3.488, 6.954], [6.685, 4.563, 8.071], [3.704, 0.985, 1.824]], "Ti": [[5.076, 6.624, 4.19], [3.984, 0.282, 5.082], [7.794, 7.258, 2.764], [3.811, 7.414, 0.817], [10.459, 1.234, 1.544], [7.802, 4.4, 5.926], [3.158, 2.478, 2.573], [2.896, 10.382, 8.341], [4.638, 5.314, 7.192], [2.858, 7.831, 5.896]]}}, "structure_relaxed_by_dft": {"cubic_cell_side_angstrom": 10.601, "positions_angstrom": {"Al": [[4.953, 3.443, 4.81], [3.549, 4.009, 10.154], [1.44, 4.92, 6.925], [1.322, 8.91, 0.143], [8.385, 9.67, 7.171], [8.778, 0.986, 9.169], [9.413, 0.442, 4.506], [6.079, 3.15, 9.058], [4.957, 10.448, 2.106], [1.334, 5.968, 9.548], [7.428, 1.837, 0.824], [6.388, 9.319, 5.15], [6.593, 9.343, 0.572], [8.366, 4.38, 2.547], [10.066, 8.276, 5.137], [1.218, 2.578, 9.147], [8.682, 8.352, 10.013], [3.727, 2.438, 7.504], [6.895, 6.035, 9.078], [5.732, 8.547, 8.213], [9.455, 6.743, 7.513], [6.559, 1.454, 6.656], [10.194, 2.38, 7.018], [0.974, 3.927, 1.279], [1.511, 5.986, 3.987], [10.404, 6.666, 1.339]], "Hf": [[1.442, 9.028, 3.145], [0.081, 3.283, 4.007], [5.578, 4.815, 1.453]], "O": [[3.996, 5.653, 0.176], [7.443, 2.173, 9.674], [6.69, 5.818, 0.169], [1.96, 4.325, 9.343], [6.432, 0.401, 1.203], [3.207, 6.456, 4.333], [10.318, 1.666, 8.598], [0.618, 10.136, 1.585], [9.641, 8.385, 6.816], [7.968, 8.46, 1.225], [6.874, 8.78, 6.913], [8.444, 6.026, 6.298], [5.005, 8.929, 1.109], [2.584, 8.654, 1.498], [8.776, 4.083, 4.278], [2.908, 6.05, 6.993], [6.495, 7.92, 3.966], [3.173, 0.89, 6.671], [4.584, 3.862, 3.107], [0.0, 9.771, 4.359], [8.943, 5.953, 1.899], [2.778, 3.505, 1.09], [9.334, 1.302, 3.021], [0.685, 2.424, 0.274], [0.864, 7.124, 2.656], [2.832, 9.479, 4.487], [9.068, 7.602, 3.9], [6.812, 8.685, 9.616], [0.409, 6.013, 7.983], [5.322, 10.143, 3.764], [4.25, 4.071, 8.486], [7.209, 3.32, 1.739], [8.064, 0.863, 7.4], [1.623, 10.094, 9.537], [9.946, 3.517, 2.077], [3.849, 3.669, 6.193], [5.589, 5.252, 5.441], [0.522, 5.41, 0.409], [3.947, 1.899, 4.345], [2.823, 1.823, 8.938], [10.333, 7.987, 0.14], [1.075, 7.503, 5.059], [6.515, 2.806, 5.488], [8.496, 6.86, 8.976], [8.986, 0.951, 0.441], [6.822, 5.577, 3.036], [8.134, 10.08, 5.22], [1.363, 1.972, 2.968], [5.194, 3.329, 0.014], [4.631, 6.641, 2.295], [10.267, 1.72, 5.414], [2.407, 8.966, 7.133], [2.241, 7.392, 10.075], [5.592, 0.126, 6.036], [0.827, 4.849, 5.27], [4.711, 7.956, 5.636], [5.451, 6.782, 8.233], [5.442, 1.984, 7.892], [1.415, 4.551, 2.947], [4.44, 9.599, 8.733], [1.124, 3.227, 7.323], [8.954, 9.78, 8.958], [8.88, 3.496, 6.957], [6.683, 4.562, 8.08], [3.681, 0.962, 1.842]], "Ti": [[5.088, 6.628, 4.178], [3.986, 0.271, 5.083], [7.805, 7.259, 2.759], [3.815, 7.409, 0.805], [10.451, 1.24, 1.541], [7.813, 4.396, 5.935], [3.156, 2.469, 2.587], [2.895, 10.382, 8.333], [4.635, 5.304, 7.194], [2.861, 7.843, 5.881]]}}, "run_times": ["melt and quench on the learned potential PET-MAD-S 1.6 (with VASP's single points, to correct its pressure), 6 runs (101 to 104 atoms): 6,626 to 7,128 s each on 4 vCPUs (AMD EPYC).", "r²SCAN+rVV10 relaxation in VASP, 6 runs (101 to 104 atoms): 387 to 1,694 s each on 16 vCPUs (AMD EPYC).", "r²SCAN response to a field in VASP, 4 runs (101 to 104 atoms): 591 to 1,176 s each on 16 vCPUs (AMD EPYC, Intel Xeon).", "r²SCAN+rVV10 force constants in VASP, 4 runs (101 to 104 atoms): 443 to 758 s each on 16 vCPUs (AMD EPYC, Intel Xeon).", "r²SCAN+rVV10 elastic constants in VASP, 6 runs (101 to 104 atoms): 734 to 1,424 s each on 16 vCPUs (AMD EPYC, Intel Xeon).", "HSE06 levels in VASP, 4 runs (101 to 104 atoms): 191 to 218 s each on 16 vCPUs (AMD EPYC).", "r²SCAN optical spectrum in VASP, 4 runs (101 to 104 atoms): 440 to 710 s each on 16 vCPUs (AMD EPYC, Intel Xeon)."]}